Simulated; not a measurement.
{"formula": "CrO", "space_group": "Cccm", "property": "a calculation that gave no result", "of": {"calculation": "magnetocrystalline anisotropy", "settings": {"functional": "r2SCAN", "self-consistent": false}}, "method": {"name": "magnetocrystalline anisotropy, for the crystal as relaxed in r²SCAN+U (U = 1 eV on Cr)", "program": "dft"}, "notes": ["The remaining notes are on the crystal's structure and ground state.", "In our tests on oxides, the gap in r²SCAN with a U missed measured ones by 0.5 eV on average, and was about as often too wide as too narrow.", "r²SCAN+U can choose the wrong magnetic order, or give one to a crystal that really has none."], "caution": "The crystal's structure or ground state is in some doubt; see the notes after the results.", "structure": {"cell": {"a": 4.144, "b": 4.237, "c": 5.355}, "sites": [["Cr", "4e", 0.25, 0.25, 0], ["O", "4a", 0, 0, 0.25]], "relaxed_in": "r²SCAN+U (U = 1 eV on Cr)", "starting_structure": "a calculated one from the Materials Project"}, "ground_state": {"method": "r²SCAN+U", "program": "dft", "energy_above_hull_meV_per_atom": 79, "magnetic_order": "antiferromagnetic"}, "notes_on_the_results": {"notes": ["The anisotropy is not settled, since the spins' response to spin–orbit coupling comes out unstable. An unstable response may be the method's fault, or the calculated collinear order may be no minimum.", "The remaining notes are on the crystal's structure and ground state.", "The crystal's relaxation began in space group C2/c with 4 atoms in the primitive cell, and ended within 0.03 Å of the higher symmetry of space group Cccm.", "The lowest calculated mixture of competing phases rests on the fitted energy of Cr, with which that metal's compounds are usually off by 0.1 eV for each of its atoms, and seldom by over 0.3. Alloys and other metal-rich compounds of Cr are left out in r²SCAN+U, and one of them might lower the mixture.", "In rougher runs, whose k-points may differ, another magnetic order lies only 0.2 meV per Cr above the one that is given, and has a gap in r²SCAN+U that is about 0.5 eV wider."]}, "run_times": {"this_calculation": ["r²SCAN single point with force-theorem magnetic anisotropy, stopped by an error, 3 runs (8 atoms, 108 k-points, spin-polarised): 10 to 13 s each on 16 vCPUs (AMD EPYC), summing to 35 s."]}}